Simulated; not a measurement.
{"series": "AlN with n Mg on cation sites and n Zr on cation sites, in a cell of 48 formula units, with the dopants in quasi-random arrangement 3, stress-free", "what_changes": "the number n", "about": "These values are gathered from the members' own records, and the series may have further members that aren't given here. A pair of members is compared in the methods that have both. The methods disagree on it if two put it in opposite orders, each by more than any stated margin, and it's otherwise too close to tell if one is within that margin. Signs are counted likewise. A percentage is null where the mean size is within the margin. Agreement between methods doesn't show that they're right.", "quantities": [{"quantity": "the rock salt phase's energy over the wurtzite phase's, in meV per formula unit", "methods_and_checks": ["DFT, from structures that the learned potential PET-MAD proposed. Each semilocal functional has its own relaxations, and any other method is a single point on those of r²SCAN+rVV10. Rock salt's cations are always quasi-random. The nearest checks against measurements follow, for r²SCAN+rVV10. The dopant's share past which rock salt is lower than wurtzite, against where it first appears in films: 33% off on 4 values (mark 25%). This missed our marks. It's 49% against 35 to 40% in AlScN, 37% against 58% in ZnMgO, and 19% against 30% in AlCrN."], "members": [{"member": "n = 0 (Al48N48)", "r²SCAN+rVV10": 300.9, "r²SCAN": 342.2, "PBEsol": 208.7, "LDA": 194.0, "HSE06": 290.4, "RPA@r²SCAN": 313.4}, {"member": "n = 6 (Al36Mg6Zr6N48)", "r²SCAN+rVV10": 205.1, "r²SCAN": 247.7, "PBEsol": 121.1, "LDA": 106.0, "HSE06": 201.1}, {"member": "n = 12 (Al24Mg12Zr12N48)", "r²SCAN+rVV10": 68.0, "r²SCAN": 111.3, "PBEsol": 3.3, "LDA": -15.7, "HSE06": 75.4}], "agreement": {"margin": 2.0, "all methods": {"on_each_member's_sign": {"agree": 2, "disagree": 1}, "on_each_pair's_order": {"agree": 3, "disagree": 0}}, "r²SCAN against r²SCAN+rVV10": {"on_each_member's_sign": {"agree": 3, "disagree": 0}, "on_each_pair's_order": {"agree": 3, "disagree": 0}, "mean_difference": 42.4, "mean_absolute_difference_as_percent_of_the_mean_size": 22.2, "mean_absolute_difference_in_changes_between_members_as_percent_of_their_mean_size": 0.9}, "PBEsol against r²SCAN+rVV10": {"on_each_member's_sign": {"agree": 3, "disagree": 0}, "on_each_pair's_order": {"agree": 3, "disagree": 0}, "mean_difference": -80.3, "mean_absolute_difference_as_percent_of_the_mean_size": 42.0, "mean_absolute_difference_in_changes_between_members_as_percent_of_their_mean_size": 11.8}, "LDA against r²SCAN+rVV10": {"on_each_member's_sign": {"agree": 2, "disagree": 1}, "on_each_pair's_order": {"agree": 3, "disagree": 0}, "mean_difference": -96.6, "mean_absolute_difference_as_percent_of_the_mean_size": 50.5, "mean_absolute_difference_in_changes_between_members_as_percent_of_their_mean_size": 10.0}, "HSE06 against r²SCAN+rVV10": {"on_each_member's_sign": {"agree": 3, "disagree": 0}, "on_each_pair's_order": {"agree": 3, "disagree": 0}, "mean_difference": -2.37, "mean_absolute_difference_as_percent_of_the_mean_size": 3.8, "mean_absolute_difference_in_changes_between_members_as_percent_of_their_mean_size": 7.7}}}, {"quantity": "the wurtzite phase's gap, in eV", "methods_and_checks": ["DFT, from structures that the learned potential PET-MAD proposed. Each semilocal functional has its own relaxations, and any other method is a single point on those of r²SCAN+rVV10. The gap counts a defect's level. The nearest checks against measurements follow. The HSE06 gap, against AlScN, AlBN, AlYN and ZnMgO films: 12% off on 13 values (mark 10%); the changes are 39% off; 7 of 8 go the right way. This missed our marks."], "members": [{"member": "n = 0 (Al48N48)", "r²SCAN+rVV10": 4.89, "r²SCAN": 4.9, "PBEsol": 4.11, "LDA": 4.42, "HSE06": 5.63, "G₀W₀@r²SCAN": 6.42}, {"member": "n = 6 (Al36Mg6Zr6N48)", "r²SCAN+rVV10": 2.91, "r²SCAN": 2.93, "PBEsol": 2.5, "LDA": 2.49, "HSE06": 3.71}, {"member": "n = 12 (Al24Mg12Zr12N48)", "r²SCAN+rVV10": 2.14, "r²SCAN": 2.18, "PBEsol": 1.75, "LDA": 1.67, "HSE06": 2.9}], "agreement": {"margin": 0.03, "all methods": {"on_each_member's_sign": {"agree": 3, "disagree": 0}, "on_each_pair's_order": {"agree": 3, "disagree": 0}}, "r²SCAN against r²SCAN+rVV10": {"on_each_member's_sign": {"agree": 3, "disagree": 0}, "on_each_pair's_order": {"agree": 3, "disagree": 0}, "mean_difference": 0.0233, "mean_absolute_difference_as_percent_of_the_mean_size": 0.7, "mean_absolute_difference_in_changes_between_members_as_percent_of_their_mean_size": 1.1}, "PBEsol against r²SCAN+rVV10": {"on_each_member's_sign": {"agree": 3, "disagree": 0}, "on_each_pair's_order": {"agree": 3, "disagree": 0}, "mean_difference": -0.527, "mean_absolute_difference_as_percent_of_the_mean_size": 15.9, "mean_absolute_difference_in_changes_between_members_as_percent_of_their_mean_size": 14.2}, "LDA against r²SCAN+rVV10": {"on_each_member's_sign": {"agree": 3, "disagree": 0}, "on_each_pair's_order": {"agree": 3, "disagree": 0}, "mean_difference": -0.453, "mean_absolute_difference_as_percent_of_the_mean_size": 13.7, "mean_absolute_difference_in_changes_between_members_as_percent_of_their_mean_size": 1.8}, "HSE06 against r²SCAN+rVV10": {"on_each_member's_sign": {"agree": 3, "disagree": 0}, "on_each_pair's_order": {"agree": 3, "disagree": 0}, "mean_difference": 0.767, "mean_absolute_difference_as_percent_of_the_mean_size": 23.1, "mean_absolute_difference_in_changes_between_members_as_percent_of_their_mean_size": 2.2}}}, {"quantity": "the barrier to uniform reversal by the layered hexagonal structure, in meV per formula unit", "methods_and_checks": ["DFT, from structures that the learned potential PET-MAD proposed. Each semilocal functional has its own relaxations, and any other method is a single point on those of r²SCAN+rVV10. A barrier is its top over the starting state, so it leaves out the larger climb from any lower structure on the way. Barriers have no measured values. The nearest checks against measurements follow, for r²SCAN+rVV10. The steepest slope of a uniform reversal's energy against its polarisation, in stress-free cells, against alloy films' coercive fields: 4.0 times as large on 9 values (mark 50%). This missed our marks. In clamped AlScN it's 6 times. Films switch by nuclei and moving walls. That slope's relative changes, against those of coercive fields: the changes are 39% off; 12 of 14 go the right way. This met our marks."], "members": [{"member": "n = 0 (Al48N48)", "r²SCAN+rVV10": 226.2, "r²SCAN": 234.8, "PBEsol": 194.5, "LDA": 194.1, "HSE06": 223.6, "RPA@r²SCAN": 243.0}, {"member": "n = 6 (Al36Mg6Zr6N48)", "r²SCAN+rVV10": 125.9, "r²SCAN": 134.6, "PBEsol": 96.5, "LDA": 93.3, "HSE06": 121.8}, {"member": "n = 12 (Al24Mg12Zr12N48)", "r²SCAN+rVV10": 53.3, "r²SCAN": 61.3, "PBEsol": 30.2, "LDA": 25.6, "HSE06": 50.5}], "agreement": {"margin": 2.0, "all methods": {"on_each_member's_sign": {"agree": 3, "disagree": 0}, "on_each_pair's_order": {"agree": 3, "disagree": 0}}, "r²SCAN against r²SCAN+rVV10": {"on_each_member's_sign": {"agree": 3, "disagree": 0}, "on_each_pair's_order": {"agree": 3, "disagree": 0}, "mean_difference": 8.43, "mean_absolute_difference_as_percent_of_the_mean_size": 6.2, "mean_absolute_difference_in_changes_between_members_as_percent_of_their_mean_size": 0.4}, "PBEsol against r²SCAN+rVV10": {"on_each_member's_sign": {"agree": 3, "disagree": 0}, "on_each_pair's_order": {"agree": 3, "disagree": 0}, "mean_difference": -28.1, "mean_absolute_difference_as_percent_of_the_mean_size": 20.8, "mean_absolute_difference_in_changes_between_members_as_percent_of_their_mean_size": 5.0}, "LDA against r²SCAN+rVV10": {"on_each_member's_sign": {"agree": 3, "disagree": 0}, "on_each_pair's_order": {"agree": 3, "disagree": 0}, "mean_difference": -30.8, "mean_absolute_difference_as_percent_of_the_mean_size": 22.8, "mean_absolute_difference_in_changes_between_members_as_percent_of_their_mean_size": 2.8}, "HSE06 against r²SCAN+rVV10": {"on_each_member's_sign": {"agree": 3, "disagree": 0}, "on_each_pair's_order": {"agree": 3, "disagree": 0}, "mean_difference": -3.17, "mean_absolute_difference_as_percent_of_the_mean_size": 2.3, "mean_absolute_difference_in_changes_between_members_as_percent_of_their_mean_size": 0.9}}}, {"quantity": "the barrier on the lowest free path found, in meV per formula unit", "methods_and_checks": ["DFT, from structures that the learned potential PET-MAD proposed. Each semilocal functional has its own relaxations, and any other method is a single point on those of r²SCAN+rVV10. A barrier is its top over the starting state, so it leaves out the larger climb from any lower structure on the way. On a free path the rows of atoms needn't reverse in step, so its barrier depends on the cell's size. The main method is r²SCAN+rVV10. The other methods have only the saddle that is highest in the main one. Barriers have no measured values. The nearest checks against measurements follow, for r²SCAN+rVV10. The steepest slope of a uniform reversal's energy against its polarisation, in stress-free cells, against alloy films' coercive fields: 4.0 times as large on 9 values (mark 50%). This missed our marks. In clamped AlScN it's 6 times. Films switch by nuclei and moving walls. That slope's relative changes, against those of coercive fields: the changes are 39% off; 12 of 14 go the right way. This met our marks."], "members": [{"member": "n = 0 (Al48N48)", "r²SCAN+rVV10": 95.0, "r²SCAN": 91.4, "PBEsol": 92.5, "LDA": 96.0, "HSE06": 92.0}, {"member": "n = 6 (Al36Mg6Zr6N48)", "r²SCAN+rVV10": 66.0, "r²SCAN": 62.9, "PBEsol": 64.5, "LDA": 67.0, "HSE06": 62.7}, {"member": "n = 12 (Al24Mg12Zr12N48)", "note": "Its own record lists a doubt. In PBEsol and LDA no saddle was found near the free path's top, so it has no value there.", "r²SCAN+rVV10": 40.2, "r²SCAN": 44.0, "HSE06": 38.4}], "agreement": {"margin": 2.0, "all methods": {"on_each_member's_sign": {"agree": 3, "disagree": 0}, "on_each_pair's_order": {"agree": 3, "disagree": 0}}, "r²SCAN against r²SCAN+rVV10": {"on_each_member's_sign": {"agree": 3, "disagree": 0}, "on_each_pair's_order": {"agree": 3, "disagree": 0}, "mean_difference": -0.967, "mean_absolute_difference_as_percent_of_the_mean_size": 5.2, "mean_absolute_difference_in_changes_between_members_as_percent_of_their_mean_size": 13.5}, "HSE06 against r²SCAN+rVV10": {"on_each_member's_sign": {"agree": 3, "disagree": 0}, "on_each_pair's_order": {"agree": 3, "disagree": 0}, "mean_difference": -2.7, "mean_absolute_difference_as_percent_of_the_mean_size": 4.0, "mean_absolute_difference_in_changes_between_members_as_percent_of_their_mean_size": 2.7}, "PBEsol against r²SCAN+rVV10": {"on_each_member's_sign": {"agree": 2, "disagree": 0}, "on_each_pair's_order": {"agree": 1, "disagree": 0}, "mean_difference": -2.0, "mean_absolute_difference_as_percent_of_the_mean_size": 2.5, "mean_absolute_difference_in_changes_between_members_as_percent_of_their_mean_size": 3.4}, "LDA against r²SCAN+rVV10": {"on_each_member's_sign": {"agree": 2, "disagree": 0}, "on_each_pair's_order": {"agree": 1, "disagree": 0}, "mean_difference": 1.0, "mean_absolute_difference_as_percent_of_the_mean_size": 1.2, "mean_absolute_difference_in_changes_between_members_as_percent_of_their_mean_size": 0.0}}}, {"quantity": "the polarisation that reverses by the layered hexagonal structure, in μC/cm²", "methods_and_checks": ["DFT, from structures that the learned potential PET-MAD proposed. Each semilocal functional has its own relaxations, and any other method is a single point on those of r²SCAN+rVV10. The nearest checks against measurements follow, for r²SCAN+rVV10. The polarisation, against the remanent one of AlScN, AlBN, AlYN, AlGdN, GaScN and ZnMgO films: 7% off on 15 values (mark 10%); the changes are 37% off; 6 of 6 go the right way. This met our marks."], "members": [{"member": "n = 0 (Al48N48)", "r²SCAN+rVV10": 135.0, "r²SCAN": 134.7, "PBEsol": 133.8, "LDA": 136.0}, {"member": "n = 6 (Al36Mg6Zr6N48)", "r²SCAN+rVV10": 119.5, "r²SCAN": 119.6, "PBEsol": 118.2, "LDA": 119.4}, {"member": "n = 12 (Al24Mg12Zr12N48)", "r²SCAN+rVV10": 95.4, "r²SCAN": 97.0, "PBEsol": 90.2, "LDA": 88.3}], "agreement": {"margin": 0.3, "all methods": {"on_each_member's_sign": {"agree": 3, "disagree": 0}, "on_each_pair's_order": {"agree": 3, "disagree": 0}}, "r²SCAN against r²SCAN+rVV10": {"on_each_member's_sign": {"agree": 3, "disagree": 0}, "on_each_pair's_order": {"agree": 3, "disagree": 0}, "mean_difference": 0.467, "mean_absolute_difference_as_percent_of_the_mean_size": 0.6, "mean_absolute_difference_in_changes_between_members_as_percent_of_their_mean_size": 4.8}, "PBEsol against r²SCAN+rVV10": {"on_each_member's_sign": {"agree": 3, "disagree": 0}, "on_each_pair's_order": {"agree": 3, "disagree": 0}, "mean_difference": -2.57, "mean_absolute_difference_as_percent_of_the_mean_size": 2.2, "mean_absolute_difference_in_changes_between_members_as_percent_of_their_mean_size": 10.1}, "LDA against r²SCAN+rVV10": {"on_each_member's_sign": {"agree": 3, "disagree": 0}, "on_each_pair's_order": {"agree": 3, "disagree": 0}, "mean_difference": -2.07, "mean_absolute_difference_as_percent_of_the_mean_size": 2.3, "mean_absolute_difference_in_changes_between_members_as_percent_of_their_mean_size": 20.5}}}]}